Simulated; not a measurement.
{"formula": "ScCu2", "space_group": "I4/mmm", "property": "formation and cohesive energy", "units": {"formation energy": "eV per atom", "cohesive energy": "eV per atom"}, "notes": ["These energies are for 0 K, without zero-point motion, and without spin–orbit coupling unless their method names it.", "The starting structure is a calculated one from the Materials Project, with 3 atoms in the primitive cell.", "A method without structure_from relaxed the crystal itself. Its time sums all of its runs on this crystal, with any search of magnetic orders. A method with structure_from starts from that ground state, whose runs its time leaves out, and so does one with relaxed_again_from, which then relaxes the crystal by its own method. Runs on elements and free atoms, which many crystals share, are mostly left out too. Machines differ, so like runs' times can differ severalfold. K-points are counted before symmetry."], "calculated": {"learned potentials": [{"method": "MACE-MPA-0 (a learned potential that was trained on PBE), at its own relaxed structure and not DFT's", "program": "UPET 0.3.1; MACE 0.3.16; ASE 3.30", "values": {"formation energy": -0.254}, "vCPU_hours": 0.43, "longest_run": "The learned potentials MACE-MPA-0, PET-MAD, PET-OMat and PET-OMATPES, relaxation in each (34 atoms): 37 s on 4 vCPUs (Intel Xeon)", "time_is_shared_with": ["PET-MAD", "PET-OMATPES", "PET-OMat"]}, {"method": "PET-MAD (a learned potential that was trained on r²SCAN), at its own relaxed structure and not DFT's", "program": "UPET 0.3.1; MACE 0.3.16; ASE 3.30", "values": {"formation energy": -0.254}, "vCPU_hours": 0.43, "longest_run": "The learned potentials MACE-MPA-0, PET-MAD, PET-OMat and PET-OMATPES, relaxation in each (34 atoms): 37 s on 4 vCPUs (Intel Xeon)", "time_is_shared_with": ["PET-OMATPES", "PET-OMat", "MACE-MPA-0"]}, {"method": "PET-OMat (a learned potential that was trained on PBE), at its own relaxed structure and not DFT's", "program": "UPET 0.3.1; MACE 0.3.16; ASE 3.30", "values": {"formation energy": -0.258}, "vCPU_hours": 0.43, "longest_run": "The learned potentials MACE-MPA-0, PET-MAD, PET-OMat and PET-OMATPES, relaxation in each (34 atoms): 37 s on 4 vCPUs (Intel Xeon)", "time_is_shared_with": ["PET-MAD", "PET-OMATPES", "MACE-MPA-0"]}, {"method": "PET-OMATPES (a learned potential that was trained on r²SCAN), at its own relaxed structure and not DFT's", "program": "UPET 0.3.1; MACE 0.3.16; ASE 3.30", "values": {"formation energy": -0.238}, "vCPU_hours": 0.43, "longest_run": "The learned potentials MACE-MPA-0, PET-MAD, PET-OMat and PET-OMATPES, relaxation in each (34 atoms): 37 s on 4 vCPUs (Intel Xeon)", "time_is_shared_with": ["PET-MAD", "PET-OMat", "MACE-MPA-0"]}], "the local density approximation": [{"method": "LDA", "program": "our DFT code", "notes": ["Its PAW files were made for PBE, and in tests two programs' LDA formation energies typically differed by 0.01 eV per atom, and by 0.02 in oxides."], "values": {"formation energy": -0.266}, "vCPU_hours": 0.061, "longest_run": "Our DFT code, LDA relaxation (3 atoms, 5,400 k-points, 5 steps): 25 s on 4 vCPUs (Intel Xeon)"}], "GGAs": [{"method": "AM05", "program": "VASP 6.6.1", "values": {"formation energy": -0.235}}, {"method": "BLYP", "program": "our DFT code", "values": {"formation energy": -0.331}, "vCPU_hours": 0.039, "longest_run": "Our DFT code, BLYP relaxation (3 atoms, 4,608 k-points, 5 steps): 11 s on 4 vCPUs (AMD EPYC)"}, {"method": "PBE", "program": "VASP 6.6.1", "values": {"formation energy": -0.265}}, {"method": "PBE", "program": "our DFT code", "values": {"formation energy": -0.264}, "vCPU_hours": 0.034, "longest_run": "Our DFT code, PBE relaxation (3 atoms, 4,608 k-points, 4 steps): 8 s on 4 vCPUs (AMD EPYC)"}, {"method": "PBEsol", "program": "our DFT code", "values": {"formation energy": -0.254}, "vCPU_hours": 0.036, "longest_run": "Our DFT code, PBEsol relaxation (3 atoms, 4,800 k-points, 4 steps): 9 s on 4 vCPUs (AMD EPYC)"}, {"method": "PBEsol", "program": "VASP 6.6.1", "values": {"formation energy": -0.256}}, {"method": "revPBE", "program": "our DFT code", "notes": ["Its formation energy is from hcp Sc (space group P6_3/mmc, ferromagnetic in revPBE, unlike the real metal) and fcc Cu (space group Fm-3m)."], "values": {"formation energy": -0.257}, "vCPU_hours": 0.037, "longest_run": "Our DFT code, revPBE relaxation (3 atoms, 4,608 k-points, 4 steps): 10 s on 4 vCPUs (AMD EPYC)"}, {"method": "RPBE", "program": "our DFT code", "notes": ["Its formation energy is from hcp Sc (space group P6_3/mmc, ferromagnetic in RPBE, unlike the real metal) and fcc Cu (space group Fm-3m)."], "values": {"formation energy": -0.257}, "vCPU_hours": 0.037, "longest_run": "Our DFT code, RPBE relaxation (3 atoms, 4,608 k-points, 4 steps): 10 s on 4 vCPUs (AMD EPYC)"}], "GGAs with dispersion forces": [{"method": "BEEF-vdW", "program": "VASP 6.6.1", "notes": ["Its formation energy is from hcp Sc (space group P6_3/mmc, ferromagnetic in BEEF-vdW, unlike the real metal) and fcc Cu (space group Fm-3m)."], "values": {"formation energy": -0.272}}, {"method": "optB86b-vdW", "program": "VASP 6.6.1", "values": {"formation energy": -0.284}}, {"method": "optB88-vdW", "program": "VASP 6.6.1", "values": {"formation energy": -0.309}}, {"method": "PBE+D3", "program": "our DFT code", "values": {"formation energy": -0.257}, "vCPU_hours": 0.039, "longest_run": "Our DFT code, PBE+D3 relaxation (3 atoms, 4,800 k-points, 5 steps): 11 s on 4 vCPUs (AMD EPYC)"}, {"method": "rev-vdW-DF2", "program": "VASP 6.6.1", "values": {"formation energy": -0.289}}, {"method": "revPBE+D3", "program": "our DFT code", "values": {"formation energy": -0.239}, "vCPU_hours": 0.04, "longest_run": "Our DFT code, revPBE+D3 relaxation (3 atoms, 5,400 k-points, 5 steps): 12 s on 4 vCPUs (AMD EPYC)"}, {"method": "rVV10", "program": "VASP 6.6.1", "values": {"formation energy": -0.284}}, {"method": "vdW-DF-cx", "program": "VASP 6.6.1", "values": {"formation energy": -0.273}}, {"method": "vdW-DF2", "program": "VASP 6.6.1", "values": {"formation energy": -0.338}}, {"method": "vdW-DF3-opt2", "program": "VASP 6.6.1", "values": {"formation energy": -0.291}}, {"method": "BEEF-vdW, with its ensemble's spread", "program": "VASP 6.6.1", "relaxed_again_from": "r²SCAN", "uncertainty_of_the_calculation": {"formation energy": 0.06}, "values": {"formation energy": -0.272}}], "meta-GGAs": [{"method": "LAK", "program": "VASP 6.6.1", "notes": ["Its formation energy is from hcp Sc (space group P6_3/mmc, ferromagnetic in LAK, unlike the real metal) and fcc Cu (space group Fm-3m)."], "values": {"formation energy": -0.218}}, {"method": "MS2", "program": "VASP 6.6.1", "notes": ["Its formation energy is from hcp Sc (space group P6_3/mmc, ferromagnetic in MS2, unlike the real metal) and fcc Cu (space group Fm-3m)."], "values": {"formation energy": -0.238}}, {"method": "revTPSS", "program": "VASP 6.6.1", "notes": ["In our tests this functional took one or more elements, which it isn't run on, to energies that seem too low by over 0.1 eV per atom. A compound could do the same."], "values": {"formation energy": -0.222}}, {"method": "r²SCAN", "program": "our DFT code", "notes": ["Its formation energy is from hcp Sc (space group P6_3/mmc, ferromagnetic in r²SCAN, unlike the real metal; the moments lower it by about 40 meV per atom) and fcc Cu (space group Fm-3m)."], "values": {"formation energy": -0.245, "cohesive energy": 4.18}, "vCPU_hours": 0.056, "longest_run": "Our DFT code, r²SCAN relaxation (3 atoms, 4,800 k-points, 5 steps): 15 s on 4 vCPUs (AMD EPYC 9R45)"}, {"method": "r²SCAN", "program": "VASP 6.6.1", "notes": ["Its formation energy is from hcp Sc (space group P6_3/mmc, ferromagnetic in r²SCAN, unlike the real metal; the moments lower it by about 40 meV per atom) and fcc Cu (space group Fm-3m)."], "values": {"formation energy": -0.244, "cohesive energy": 4.18}}, {"method": "r²SCAN", "program": "ABINIT 10.8.3", "notes": ["Its formation energy is from hcp Sc (space group P6_3/mmc, ferromagnetic in r²SCAN, unlike the real metal; the moments lower it by about 40 meV per atom) and fcc Cu (space group Fm-3m)."], "values": {"formation energy": -0.249}}, {"method": "r²SCAN+D3", "program": "our DFT code", "notes": ["Its formation energy is from hcp Sc (space group P6_3/mmc, ferromagnetic in r²SCAN+D3, unlike the real metal; the moments lower it by about 40 meV per atom) and fcc Cu (space group Fm-3m)."], "values": {"formation energy": -0.242}, "vCPU_hours": 0.083, "longest_run": "Our DFT code, r²SCAN+D3 relaxation (3 atoms, 4,800 k-points, 6 steps): 10 s on 16 vCPUs (Intel Xeon)"}, {"method": "r²SCAN+D4", "program": "our DFT code", "notes": ["Its formation energy is from hcp Sc (space group P6_3/mmc, ferromagnetic in r²SCAN+D4, unlike the real metal; the moments lower it by about 40 meV per atom) and fcc Cu (space group Fm-3m)."], "values": {"formation energy": -0.232}, "vCPU_hours": 0.086, "longest_run": "Our DFT code, r²SCAN+D4 relaxation (3 atoms, 4,800 k-points, 5 steps): 13 s on 16 vCPUs (AMD EPYC)"}, {"method": "r²SCAN+rVV10", "program": "our DFT code", "notes": ["Its formation energy is from hcp Sc (space group P6_3/mmc, ferromagnetic in r²SCAN+rVV10, unlike the real metal; the moments lower it by about 40 meV per atom) and fcc Cu (space group Fm-3m)."], "values": {"formation energy": -0.24, "cohesive energy": 4.4}, "vCPU_hours": 0.077, "longest_run": "Our DFT code, r²SCAN+rVV10 relaxation (3 atoms, 4,800 k-points, 5 steps): 11 s on 16 vCPUs (AMD EPYC)"}, {"method": "SCAN", "program": "VASP 6.6.1", "notes": ["Its formation energy is from hcp Sc (space group P6_3/mmc, ferromagnetic in SCAN, unlike the real metal) and fcc Cu (space group Fm-3m)."], "values": {"formation energy": -0.293}}], "hybrid functionals": [{"method": "B3LYP", "program": "our DFT code", "notes": ["Its formation energy is from hcp Sc (space group P6_3/mmc, ferromagnetic in the lowest state that our search found in B3LYP, unlike the real metal) and fcc Cu (space group Fm-3m)."], "values": {"formation energy": -0.324}, "vCPU_hours": 25, "longest_run": "Our DFT code, B3LYP relaxation (3 atoms, 512 k-points, 6 steps): 94 min on 16 vCPUs (Intel Xeon)"}, {"method": "HSE06", "program": "our DFT code", "notes": ["Its formation energy is from hcp Sc (space group P6_3/mmc, ferromagnetic in the lowest state that our search found in HSE06, unlike the real metal; the moments lower it by about 60 meV per atom) and fcc Cu (space group Fm-3m)."], "values": {"formation energy": -0.252}, "vCPU_hours": 8.8, "longest_run": "Our DFT code, HSE06 relaxation (3 atoms, 512 k-points, 5 steps): 33 min on 16 vCPUs (AMD EPYC)"}, {"method": "HSE06+D3", "program": "our DFT code", "notes": ["Its formation energy is from hcp Sc (space group P6_3/mmc, ferromagnetic in the lowest state that our search found in HSE06+D3, unlike the real metal; the moments lower it by about 60 meV per atom) and fcc Cu (space group Fm-3m)."], "values": {"formation energy": -0.261}, "vCPU_hours": 0.57, "longest_run": "Our DFT code, HSE06+D3 relaxation (3 atoms, 512 k-points, 4 steps): 1.8 min on 16 vCPUs (AMD EPYC)"}, {"method": "HSEsol", "program": "our DFT code", "notes": ["Its formation energy is from hcp Sc (space group P6_3/mmc, ferromagnetic in the lowest state that our search found in HSEsol, unlike the real metal) and fcc Cu (space group Fm-3m)."], "values": {"formation energy": -0.259}, "vCPU_hours": 0.41, "longest_run": "Our DFT code, HSEsol relaxation (3 atoms, 512 k-points, 4 steps): 79 s on 16 vCPUs (AMD EPYC)"}, {"method": "PBE0", "program": "our DFT code", "notes": ["Its formation energy is from hcp Sc (space group P6_3/mmc, ferromagnetic in the lowest state that our search found in PBE0, unlike the real metal) and fcc Cu (space group Fm-3m)."], "values": {"formation energy": -0.257}, "vCPU_hours": 0.65, "longest_run": "Our DFT code, PBE0 relaxation (3 atoms, 512 k-points, 5 steps): 2.2 min on 16 vCPUs (Intel Xeon)"}, {"method": "r²SCAN0", "program": "our DFT code", "notes": ["Its formation energy is from hcp Sc (space group P6_3/mmc, ferromagnetic in the lowest state that our search found in r²SCAN0, unlike the real metal) and fcc Cu (space group Fm-3m)."], "values": {"formation energy": -0.25}, "vCPU_hours": 9.1, "longest_run": "Our DFT code, r²SCAN0 relaxation (3 atoms, 512 k-points, 3 steps): 34 min on 16 vCPUs (AMD EPYC)"}, {"method": "r²SCANh", "program": "our DFT code", "notes": ["Its formation energy is from hcp Sc (space group P6_3/mmc, ferromagnetic in the lowest state that our search found in r²SCANh, unlike the real metal; the moments lower it by about 75 meV per atom) and fcc Cu (space group Fm-3m)."], "values": {"formation energy": -0.25}, "vCPU_hours": 11, "longest_run": "Our DFT code, r²SCANh relaxation (3 atoms, 512 k-points, 3 steps): 41 min on 16 vCPUs (Intel Xeon)"}], "the RPA": [{"method": "RPA", "program": "VASP 6.6.1", "structure_from": "r²SCAN", "uncertainty_of_the_calculation": {"formation energy": 0.03, "cohesive energy": 0.12}, "notes": ["The RPA's orbitals, r²SCAN's and not PBEsol's, were chosen here partly because they matched measured energies and volumes slightly better, in tests that may have included this crystal."], "values": {"formation energy": -0.26, "cohesive energy": 3.74}}]}, "without_a_value": [{"methods": ["r²SCAN-L in VASP"], "why": "Our set-up doesn't run it."}, {"methods": ["OFR2 in VASP"], "why": "Our set-up doesn't run it."}, {"methods": ["AFQMC on cohesion, on r²SCAN in our DFT code"], "why": "Our set-up doesn't run it: As it's set up here, AFQMC walks closed shells at one k-point, so it takes only an insulator without moments, and this crystal isn't one."}, {"methods": ["diffusion Monte Carlo on cohesion, on r²SCAN in our DFT code"], "why": "Our set-up doesn't run it: As it's set up here, diffusion Monte Carlo takes only an insulator without moments, and this crystal isn't one."}]}